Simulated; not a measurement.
{"formula": "C7H4AgBrO3", "space_group": "P2_1/c", "property": "effective masses", "method": {"name": "r²SCAN+rVV10 without spin–orbit coupling or phonons, as the bare bands' conductivity masses, averaged over each edge's carriers at 300 K", "program": "The DFT code and BoltzTraP2 26.3.1"}, "notes": ["The layers lie in the bc plane.", "A carrier's mass is the harmonic mean over directions.", "The distance to the next band is the least at one k-point, among the states within 0.1 eV of the edge.", "Values are capped at 50 mₑ. A heavier mass is only rough, and the interpolation's noise can make it far too light.", "Coordinates of k are in the reciprocal axes of the conventional cell.", "The remaining notes are on the crystal's structure and ground state.", "r²SCAN+rVV10 puts Cu's and Ag's filled d levels too high, so such a compound's gap is typically 0.6 to 1.1 eV too narrow, and can close."], "caution": "Some of these results are doubtful; see the notes after them.", "values": {"electron_mass_mₑ": 4.7, "electron_masses_by_direction_mₑ": {"along a": 2.1, "along b": 6.1, "normal to the ab plane": "over 50"}, "electron_mass_within_layers_mₑ": 7.8, "electron_density_of_states_mass_mₑ": 6.9, "effective_density_of_conduction_states_at_300_K_per_cm3": 4.5e+20, "conduction_bottom_at": "zone-boundary point k = (0.5, 0, −0.5)", "distance_to_the_next_conduction_band_eV": 0.0, "hole_mass_mₑ": 6.4, "hole_masses_by_direction_mₑ": {"along b": 3.6, "at 2° from a": 5.5, "at 2° from the normal to the ab plane": "over 50"}, "hole_mass_within_layers_mₑ": 6.3, "hole_density_of_states_mass_mₑ": 12, "effective_density_of_valence_states_at_300_K_per_cm3": 1.1e+21, "valence_top_at": "zone-boundary point k = (0, 0.5, 0.5)", "distance_to_the_next_valence_band_eV": 0.0}, "structure": {"cell": {"a": 6.919, "b": 8.201, "c": 14.263, "beta": 116.02}, "sites": [["Ag", "4e", 0.0605, 0.029, 0.105], ["H", "4e", 0.0867, 0.1668, 0.3144], ["H", "4e", 0.2375, 0.7411, 0.7944], ["H", "4e", 0.3305, 0.5238, 0.1353], ["H", "4e", 0.3908, 0.5831, 0.4499], ["C", "4e", 0.1572, 0.196, 0.4843], ["C", "4e", 0.193, 0.536, 0.8762], ["C", "4e", 0.2205, 0.0264, 0.4733], ["C", "4e", 0.2535, 0.696, 0.8689], ["C", "4e", 0.3099, 0.5733, 0.0613], ["C", "4e", 0.3404, 0.7057, 0.4568], ["C", "4e", 0.3698, 0.7308, 0.0527], ["O", "4e", 0.0799, 0.217, 0.901], ["O", "4e", 0.1112, 0.0571, 0.2898], ["O", "4e", 0.1822, 0.2423, 0.5723], ["Br", "4e", 0.498, 0.6396, 0.6756]], "relaxed_in": "r²SCAN+rVV10", "starting_structure": "a measured one from the Crystallography Open Database"}, "ground_state": {"method": "r²SCAN+rVV10", "program": "dft", "energy_above_hull_meV_per_atom": 262, "magnetic_order": "none"}, "notes_on_the_results": {"notes": ["Electrons, whose edge lies at the zone-boundary point k = (0.5, 0, −0.5): 2.14 mₑ along a, 6.10 along b and 360 normal to the ab plane, with a harmonic mean of 4.73. Within the layers the mass runs from 6.10 mₑ along b to 10.7 along c, with a harmonic mean of 7.78. Their density-of-states mass, with all bands and valleys, is 6.88 mₑ. Two bands meet at the edge, to within 5 meV.", "Holes, whose edge lies at the zone-boundary point k = (0, 0.5, 0.5): 3.65 mₑ along b, 5.46 at 2° from a and 68 at 2° from the normal to the ab plane, with a harmonic mean of 6.36. Within the layers the mass runs from 3.65 mₑ along b to 23.0 along c, with a harmonic mean of 6.30. Their density-of-states mass, with all bands and valleys, is 12.4 mₑ. Two bands meet at the edge, to within 5 meV.", "HSE06 puts the conduction bottom at zone-boundary point k = (0.5, 0, 0), so the electrons' masses may differ from these.", "The remaining notes are on the crystal's structure and ground state.", "Its volume ends 6% smaller than in the measured structure from which it began. The calculation leaves out thermal and zero-point expansion."], "on_the_method": {"known_error": "We have no test on bands as narrow as its electrons' and holes', whose masses depend strongly on the functional, and whose real carriers often hop as small polarons."}}, "run_times": {"this_property": ["r²SCAN+rVV10 single point with band energies, 6 runs (64 atoms, 18 k-points): from 16 s (bands at 2 k-points) to 2.4 min (bands at 320 k-points) on 16 vCPUs (AMD EPYC), summing to 7.2 min.", "BoltzTraP2, band interpolation and Boltzmann transport (64 atoms, 8 bands, 433 irreducible k-points): 3 s on 4 vCPUs (AMD EPYC).", "Together these used 1.9 vCPU-hours."]}}